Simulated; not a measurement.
{"formula": "Ge2SiO6", "space_group": "C2/c", "property": "point defect", "of": {"defect": "Cl on O's site", "site": ["O", "8f", 0.2485, 0.0496, 0.7076]}, "method": {"name": "HSE06 supercell at one k-point, with the atoms held where r²SCAN left them after a search in PBEsol, and corrected for its size", "program": "VASP 6.6.1, with our DFT code for the band gap and the permittivities, and pydefect 0.10.1 for the correction"}, "notes": ["Only the nearest neighbours are listed, so longer bonds may be left out.", "The remaining notes are on the crystal's structure and ground state.", "The crystal's structure is within 0.1 Å of space group Ibam.", "The gap in r²SCAN is typically 20 to 30% too narrow, by our tests."], "caution": "Some of these results are doubtful; see the notes after them.", "structure": {"cell": {"a": 10.689, "b": 11.198, "c": 5.162, "beta": 118.77}, "sites": [["Ge", "8f", 0.2495, 0.0839, 0.378], ["Si", "4e", 0, 0.2509, 0.25], ["O", "8f", 0.0983, 0.3329, 0.537], ["O", "8f", 0.0989, 0.169, 0.1604], ["O", "8f", 0.2485, 0.0496, 0.7076]], "relaxed_in": "r²SCAN", "starting_structure": "a calculated one from the Alexandria database"}, "values": {"host_band_gap_eV": 5.9, "stable_charges": [1, -1], "transition_levels": [{"charges": "+1/-1", "above_valence_band_eV": 3.9, "below_conduction_band_eV": 2.0}]}, "ground_state": {"method": "r²SCAN", "program": "our DFT code", "energy_above_hull_meV_per_atom": 76, "magnetic_order": "none"}, "notes_on_the_results": {"notes": ["Charges from +1 to −1 were calculated, in a supercell of 72 atoms whose images lie 10.6 Å apart. There, at one mean-value k-point, away from Γ, VASP relaxed 14 defect structures with PBEsol, and then, with r²SCAN, the best at each charge that the defect held. A relaxation stops, often at its first step in the second functional, once it is predicted to gain under 4 meV more in the first or 8 meV in the second, and that gain is counted. One that runs out of steps may have up to 50 meV left. The size correction (after Kumagai and Oba) uses a static permittivity of 4.0 to 5.1 by axis. Of three sites it is on the one that is lowest at a charge of +1, by 0.07 and 0.07 eV in PBEsol. Its other charges were started only there, and on another site its levels may differ.", "VASP then ran HSE06 on three of the defect's structures and on the perfect cell, with the atoms held. Those are the states that were stable in r²SCAN or might become so, and the hybrid hasn't tested any other charge. The valence-band top is the perfect cell's highest level, moved by r²SCAN's step from its k-point to the true top, and the gap of 5.9 eV is HSE06's by our DFT code.", "As the Fermi level rises through the gap, the defect's charge goes from +1 to −1. (+1/−1) lies 3.90 eV above the valence-band top and 2.00 eV below the conduction-band bottom. It takes more than one electron at once (negative U), and there the charge 0 lies 0.43 eV higher.", "Counting from the valence-band top, the study from r²SCAN's energies, in the same gap, has (+1/−1) at 3.84 eV.", "At a charge of +1, it has 2 Ge at 2.23 to 2.34 Å, where O had 2 Ge at 1.74 Å, and lies 0.4 Å off the site. At a charge of −1, it has 3 Ge at 2.48 to 3.01 Å and 5 O at 2.75 to 2.96 Å, where O had 2 Ge at 1.74 Å and 1 O at 2.81 Å, and lies 1.8 Å off the site.", "HSE06 often makes so wide a gap too narrow, by a few tenths of an eV or, in the widest, by over 2 eV, so levels may lie further from one edge or both than is given, and one just inside the true gap may be missed."], "on_the_method": {"known_error": "Twenty donors' levels were 0.13 eV from measured ones on average, but the eight deeper than 0.1 eV were 0.3 off and the worst 1.2."}}, "run_times": {"this_property": ["Our DFT code, r²SCAN single point, 2 runs (18 atoms): 11 s (45 k-points) and 33 s (144 k-points) on 4 vCPUs (Intel Xeon).", "Our DFT code, HSE06 single point with band energies (18 atoms, 18 k-points, bands at 1 k-point): 44 s on 16 vCPUs (AMD EPYC).", "Our DFT code, r²SCAN single point with band energies (18 atoms, 81 k-points, bands at 4 k-points): 22 s on 4 vCPUs (Intel Xeon Platinum 8488C).", "Our DFT code, r²SCAN DFPT Γ-point phonons, permittivity and Born charges with their ground state (18 atoms, 45 k-points, further k-points of its own for the field's response): 25 s on 16 vCPUs (AMD EPYC).", "pydefect, finite-size charge corrections, 15 runs: 2 to 3 s each on 4 vCPUs, summing to 43 s.", "Its runs, timed or not, include those on the perfect crystal, and the semilocal search for the defect's structures."]}}